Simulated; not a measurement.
{"formula": "AcCl3", "space_group": "P6_3/m", "property": "point defect", "of": {"defect": "Dy on Ac's site"}, "method": {"name": "r²SCAN+rVV10 supercell at one k-point, searched from several starting structures in PBEsol, corrected for its size, and set against HSE06's band edges, with the 4f electrons of Dy held in the core, as many as Dy³⁺ has", "program": "VASP 6.6.1, with our DFT code for the band edges and the permittivity, and pydefect 0.10.1 for the correction", "known_error": "This sort of defect wasn't checked systematically, but donors' levels deeper than 0.1 eV were 0.4 eV from measured ones on average, and anion vacancies' 0.6 eV; any level at which the 4f shell of Dy gains or loses an electron is missing, and so is any charge that needs one, and localised holes were up to 0.8 eV too deep; formation energies were 0.5 eV off for Schottky and Frenkel pairs, nearly all in halides, and a like calculation of neutral oxygen vacancies was 0.8 eV off."}, "notes": ["Charges from +4 to −2 were calculated, in a supercell of 48 atoms whose images lie 11.9 Å apart. There, at one mean-value k-point, away from Γ, VASP relaxed 26 defect structures with PBEsol, and then, with r²SCAN+rVV10, the best at each charge that the defect held. A relaxation stops, often at its first step in the second functional, once it is predicted to gain under 4 meV more in the first or 8 meV in the second, and that gain is counted. One that runs out of steps may have up to 50 meV left. The size correction (after Kumagai and Oba) uses a static permittivity of 7.0 to 9.3 by axis.", "The competing phases have Dy only as trivalent, so a real phase with another valence could raise the defect's least cost.", "The 4f electrons of Dy are held in the core, so any band edge, level or trapping that they would bring is left out.", "The remaining notes are on the crystal's structure and ground state.", "The gap of a halide in r²SCAN+rVV10 is typically 25 to 35% too narrow, by our tests."], "caution": "The crystal's structure or ground state is in some doubt; see the notes after the results.", "structure": {"cell": {"a": 7.615, "c": 4.553}, "sites": [["Ac", "2c", "1/3", "2/3", 0.25], ["Cl", "6h", 0.3861, 0.0867, 0.25]], "relaxed_in": "r²SCAN+rVV10", "starting_structure": "a measured one from the Crystallography Open Database"}, "values": {"host_band_gap_eV": 6.37, "stable_charges": [1, 0, -1], "transition_levels": [{"charges": "+1/0", "above_valence_band_eV": 1.05, "below_conduction_band_eV": 5.32, "kind": "hole localised at the defect"}, {"charges": "0/-1", "above_valence_band_eV": 6.23, "below_conduction_band_eV": 0.14}], "formation_energy_with_fermi_level_at_valence_band_top_eV": {"+4": -0.09, "+3": -0.08, "+2": -0.2, "+1": -0.63, "0": 0.42, "-1": 6.65, "-2": 13.67}, "formation_energy_with_fermi_level_in_mid_gap_eV": 0.42, "growth_for_these_energies": {"favours_the_defect": "most", "chemical_potentials_from_elements_at_0_K_eV": {"Dy": -0.32, "Ac": -1.3}, "in_equilibrium_with": ["solid DyCl₃ from the Materials Project"]}, "unpaired_electrons_outside_4f_shells": {"+1": 1, "0": 0, "-1": 1}, "capture_of_a_carrier": {"charge_before": 1, "captures": "electron", "zero_phonon_line_eV": 5.32, "relaxation_energy_eV": 1.67, "mean_phonon_energy_meV": 27, "huang_rhys_factor": 62.7, "classical_barrier_to_nonradiative_capture_eV": 1.99, "emission_peak_if_radiative_eV": 3.65, "emission_width_at_300_K_eV": 0.72}}, "ground_state": {"method": "r²SCAN+rVV10", "program": "our DFT code", "energy_above_hull_meV_per_atom": 0, "magnetic_order": "none"}, "notes_on_the_results": {"notes": ["Aligned by the mean electrostatic potential, HSE06's valence-band top lies 0.57 eV below r²SCAN+rVV10's, and its conduction-band bottom 0.22 eV above r²SCAN+rVV10's, whose gap is 5.58 eV with the supercell's settings. These values leave out spin–orbit coupling, which narrows the ground state's gap by 0.05 eV. Unless it is said below, a deep level stays put while those edges move, so its depth changes by that edge's shift.", "At the level (+1/0) the hole is localised on a pair of Cl that were 3.33 Å apart. Its energy is taken from the orbital that it empties, in the distorted cell with that orbital filled, since r²SCAN would spread it out, and moves with the valence-band top from r²SCAN to HSE06.", "At a charge of 0, it has 9 Cl at 2.86 to 2.91 Å, where Ac had 9 Cl at 3.02 to 3.04 Å. At a charge of −1, with one unpaired electron and 86% of the atoms' spin on one Dy, it has 8 Cl at 2.82 to 3.00 Å, where Ac had 9 Cl at 3.02 to 3.04 Å (of which 1 Cl is now 3.60 Å away), and lies 0.4 Å off the site. At a charge of +1 the defect has the localised hole. It is shared by two Cl, which close from 3.33 to 2.66 Å and hold 49% and 45% of its orbital.", "At a charge of +2 it or the atoms near it can rearrange, but the best such structure that was found misses being stable by 0.43 eV where it comes nearest: it has 7 Cl at 2.57 to 2.85 Å, where Ac had 9 Cl at 3.02 to 3.04 Å (of which 2 Cl are now 3.85 to 3.96 Å away), and lies 1.0 Å off the site, and one Cl atom has moved 1.7 Å towards the defect's site, and two Cl have formed a bond of 2.14 Å.", "At a charge of +1 the defect can capture an electron from the conduction-band bottom, which frees 5.32 eV. The atoms then move, by 8.0 amu^½ Å in mass-weighted distance, and give 1.67 eV to phonons, so the emission peaks at 3.65 eV. Of that relaxation, 0.30 eV is the correction for the cell's size, mostly for the ions' polarisation beyond it. The motion and its forces are only those within the cell. By the forces that set off that motion, the phonons' mean energy is 27 meV, and so the Huang–Rhys factor is 63. That makes the band 0.50 eV wide at half its height in the cold, and 0.72 eV at 300 K. The two states' parabolas cross 2.0 eV up, which is the classical barrier to capture without light. Any error in HSE06's gap passes into these energies. Stiff modes rule the phonons' mean energy, so the Huang–Rhys factor is a lower bound. This isn't the light of a transition within Dy's own d or f shells, which wasn't calculated. In our tests in GaN, this method's emission peaks were 0.15 to 0.9 eV too low.", "By this method a hole also traps itself in the perfect crystal, by 0.78 eV, so no more than the rest of its depth binds it to the defect.", "Cl₂ is taken as no richer than at 1000 K and 1 bar, and all else is at 0 K. With the Fermi level less than 0.63 eV above the valence-band top its energy is below zero, so it would form until it had pushed the Fermi level back.", "At a charge of −2, where it isn't stable, the last carriers may be the band's own, which only so small a cell holds near the defect. The size correction reaches 2.3 eV, so the energy at a charge of +4 is less sure. The level (0/−1) lies inside r²SCAN's own conduction band, and would leave the gap if it moved with that edge to HSE06's. An electron that might trap itself beside it wasn't sought. Only the nearest neighbours are listed, so longer bonds may be left out. HSE06 often makes so wide a gap too narrow, by a few tenths of an eV or, in the widest, by over 2 eV, so levels may lie further from one edge or both than is given, and one just inside the true gap may be missed. The edges' error also passes into the formation energies of charged states, and of those with a shallow or localised carrier.", "The remaining notes are on the crystal's structure and ground state.", "Learned potentials relaxed some other structures of this formula and put them higher, and DFT didn't calculate them, so one may still be lower."]}, "run_times": {"this_property": ["Our DFT code, r²SCAN single point, 2 runs (8 atoms): 4 s (45 k-points) and 9 s (200 k-points) on 4 vCPUs (AMD EPYC).", "Our DFT code, r²SCAN single point with band energies, 3 runs (8 atoms): from 4 s (45 k-points, bands at 11 k-points) to 10 s (112 k-points, bands at 4 k-points) on 4 vCPUs (AMD EPYC), summing to 23 s.", "Our DFT code, HSE06 single point with band energies (8 atoms, 36 k-points, bands at 1 k-point): 40 s on 16 vCPUs (AMD EPYC).", "Our DFT code, r²SCAN DFPT Γ-point phonons, permittivity and Born charges with their ground state (8 atoms, 45 k-points, 96-point k-mesh for the field's response in a reduced basis, 640-point k-mesh for the sum of the electric susceptibility): 2.0 min on 16 vCPUs (AMD EPYC).", "pydefect, finite-size charge corrections, 31 runs: 2 to 3 s each on 4 vCPUs (Intel Xeon), summing to 66 s.", "Its runs, timed or not, include those on the perfect crystal, and any on an element, but not those behind its hull of competing phases."]}}